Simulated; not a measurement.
{"formula": "Ge7Si9", "space_group": "Pm", "property": "doping limits", "method": {"name": "r²SCAN supercells of the charged native defects, at one k-point, corrected for their size, and set against HSE06's band edges", "program": "VASP 6.6.1, with our DFT code for the band edges and the permittivity, and pydefect 0.10.1 for the correction", "known_error": "Where two crystals' limits differed by 0.75 eV or more, the one with the lower value had reached the higher measured carrier density in 26 of 26 p-type pairs, mostly against three oxides, and 36 of 47 n-type ones, and in wide gaps the limits can be too hopeful by 0.7 eV or more."}, "notes": ["A limit is the Fermi level at which the first of these native defects costs nothing, and says nothing of whether a dopant dissolves or is shallow."], "structure": {"cell": {"a": 11.069, "b": 3.915, "c": 15.656, "beta": 90}, "sites": [["Ge", "1a", 0, 0, 0], ["Ge", "1a", 0.0033, 0, 0.4967], ["Ge", "1a", 0.0076, 0, 0.2487], ["Ge", "1a", 0.1261, 0, 0.6267], ["Ge", "1a", 0.1308, 0, 0.8733], ["Ge", "1a", 0.4998, 0, 0.4986], ["Ge", "1a", 0.6266, 0, 0.6267], ["Ge", "1a", 0.6306, 0, 0.3724], ["Ge", "1b", 0.253, 0.5, 0.1226], ["Ge", "1b", 0.2568, 0.5, 0.6262], ["Ge", "1b", 0.3813, 0.5, 0.2502], ["Ge", "1b", 0.3837, 0.5, 0.9964], ["Ge", "1b", 0.7574, 0.5, 0.625], ["Ge", "1b", 0.8768, 0.5, 0.2483], ["Si", "1a", 0.1286, 0, 0.1228], ["Si", "1a", 0.1329, 0, 0.3737], ["Si", "1a", 0.5038, 0, 0.7532], ["Si", "1a", 0.5066, 0, 0.2467], ["Si", "1a", 0.5094, 0, 0.9981], ["Si", "1a", 0.6292, 0, 0.123], ["Si", "1a", 0.6314, 0, 0.8745], ["Si", "1a", 1.0005, 0, 0.7511], ["Si", "1b", 0.2536, 0.5, 0.3751], ["Si", "1b", 0.2565, 0.5, 0.8725], ["Si", "1b", 0.3753, 0.5, 0.4983], ["Si", "1b", 0.3824, 0.5, 0.7516], ["Si", "1b", 0.751, 0.5, 0.1225], ["Si", "1b", 0.7534, 0.5, 0.874], ["Si", "1b", 0.7551, 0.5, 0.3749], ["Si", "1b", 0.8739, 0.5, 0.9989], ["Si", "1b", 0.8781, 0.5, 0.4972], ["Si", "1b", 0.8799, 0.5, 0.7521]], "relaxed_in": "r²SCAN", "starting_structure": "a calculated one from the Open Quantum Materials Database"}, "values": {"host_band_gap_eV": 0.99, "p_type_limit_above_valence_band_eV": -1.55, "n_type_limit_below_conduction_band_eV": -0.75, "growth_for_these_limits": "the only one that competing phases leave"}, "ground_state": {"method": "r²SCAN", "program": "our DFT code", "energy_above_hull_meV_per_atom": 9, "magnetic_order": "none"}, "notes_on_the_results": {"notes": ["The limits are from vacancies of Ge and Si; the vacancies of whole Ge₂, Ge₃ and Si₂ groups; interstitial Ge and Si; the antisites Ge on Si and Si on Ge. Of the sites of Ge and Si, only three each were calculated. Net charges are in brackets, with any spin. The elements' usual charges are no guide here, so each is taken with its electrons paired at growing charges of both signs, up to one that is too great for it, and beyond 4 only as far as its ions' full charges lead. Unpaired electrons are tried where one of those states has a level for them. A listed state needn't be the defect's stable one anywhere in the gap, and at a high charge may include carriers that the host traps beside it. A defect that rebuilds its bonds in a way that wasn't calculated may cost less, which would make a limit too hopeful. No group was calculated as an interstitial. The supercell has 96 atoms, and its images lie 11.1 Å apart. There, at one mean-value k-point, away from Γ, VASP relaxed 174 defect structures with PBEsol, and then, with r²SCAN, each defect's best at each charge that it held. A relaxation stops, often at its first step in the second functional, once it is predicted to gain under 4 meV more in the first or 8 meV in the second, and that gain is counted. One that runs out of steps may have up to 50 meV left. The size correction (after Kumagai and Oba) uses a static permittivity of 13.1.", "Aligned by the mean electrostatic potential, HSE06's valence-band top lies 0.20 eV below r²SCAN's, and its conduction-band bottom 0.13 eV above r²SCAN's, whose gap is 0.66 eV with the supercell's settings. The chemical potentials are bounded by the crystal's competing phases, calculated in our DFT code with r²SCAN at 0 K. Any lower form of its own formula is ignored. These energies put the crystal 9 meV per atom above its competing phases of other formulas, which is within the functional's error, so it is taken as level with them, which narrows the chemical potentials' range or fixes them.", "p-type limit: −1.55 eV, counted from the valence-band top into the gap, and so inside the band. Only with the Fermi level there would interstitial Ge (2+) cost nothing. This is with chemical potentials, counted from the elements at 0 K, of 0.00 eV for Ge and 0.00 eV for Si, in equilibrium with elemental Ge and elemental Si.", "In that growth, with the Fermi level at the valence-band top, the formation energies, in the order in which the donors would pin it, are 3.10 eV for interstitial Ge (2+), 3.16 eV for interstitial Si (2+), 3.66 eV for the Si vacancy (+, spin 1/2), 3.72 eV for the Ge vacancy (+, spin 1/2), 3.86 eV for interstitial Ge (+, spin 1/2), 3.87 eV for interstitial Si (+, spin 1/2), 8.78 eV for the Ge₃ vacancy (2+) and 8.71 eV for the Ge₃ vacancy (+, spin 1/2). Where a defect costs more at a greater charge, by these energies it never takes that charge with the Fermi level in the gap. Interstitial Ge (2+) has 5 Si at 2.53 to 2.84 Å and 5 Ge at 2.58 to 2.86 Å.", "n-type limit: −0.75 eV, counted from the conduction-band bottom into the gap, and so inside the band. Only with the Fermi level there would the Si vacancy (4−) cost nothing. This is in the same growth.", "In that growth, with the Fermi level at the conduction-band bottom, the formation energies, in the order in which the acceptors would pin it, are 3.00 eV for the Si vacancy (4−), 2.41 eV for the Si vacancy (3−, spin 1/2), 3.30 eV for the Ge vacancy (4−), 2.70 eV for the Ge vacancy (3−, spin 1/2), 4.72 eV for the Si₂ vacancy (5−, spin 1/2), 5.76 eV for the Si₂ vacancy (6−), 3.91 eV for the Si₂ vacancy (4−), 2.34 eV for the Si vacancy (2−), 3.68 eV for the Si₂ vacancy (3−, spin 1/2), 6.50 eV for the Ge₂ vacancy (5−, spin 1/2), 2.63 eV for the Ge vacancy (2−, spin 1), 5.38 eV for the Ge₂ vacancy (4−), 7.89 eV for the Ge₃ vacancy (5−, spin 1/2), 5.07 eV for the Ge₂ vacancy (3−, spin 1/2), 7.27 eV for the Ge₃ vacancy (4−), 4.01 eV for the Si₂ vacancy (2−, spin 1), 4.14 eV for interstitial Si (2−), 4.49 eV for interstitial Ge (2−), 7.10 eV for the Ge₃ vacancy (3−, spin 1/2), 5.05 eV for the Ge₂ vacancy (2−, spin 1), 2.56 eV for the Si vacancy (−, spin 1/2), 2.81 eV for the Ge vacancy (−, spin 1/2), 7.10 eV for the Ge₃ vacancy (2−, spin 1), 4.04 eV for interstitial Si (−, spin 1/2), 4.14 eV for interstitial Ge (−, spin 1/2), 4.17 eV for the Si₂ vacancy (−, spin 3/2) and 5.52 eV for the Ge₂ vacancy (−, spin 1/2). Where a defect costs more at a greater charge, by these energies it never takes that charge with the Fermi level in the gap. Around the Si vacancy (4−), its 4 nearest Ge (at first 2.39 Å away) move about 0.45 Å inwards.", "The Ge vacancy (2+), the Si vacancy (2+), the Ge₂ vacancy (2+), the Ge₂ vacancy (+), the Ge₃ vacancy (4+), the Ge₃ vacancy (3+), the Si₂ vacancy (2+), the Si₂ vacancy (+), interstitial Ge (4+), interstitial Ge (3+), interstitial Si (4+), interstitial Si (3+), Ge on Si (2+), Ge on Si (+), Si on Ge (2+) and Si on Ge (+) are left out, since each doesn't hold that charge here, and takes electrons from the valence band or from distant atoms. The Si₂ vacancy (8−), the Si₂ vacancy (7−), interstitial Ge (4−), interstitial Ge (3−), interstitial Si (4−), interstitial Si (3−), Ge on Si (2−), Ge on Si (−), Si on Ge (2−) and Si on Ge (−) are left out, since each doesn't hold that charge here, and gives electrons to the conduction band or to distant atoms. Whether a defect holds a charge was tested only in PBEsol or r²SCAN, so a state that is left out might be held with the Fermi level between r²SCAN's band edge and HSE06's. Both limits lie beyond r²SCAN's own band edges, so such a state could pin the Fermi level sooner. A hole or an electron in a wide orbital that is made of a band's own states is taken to move with that band's edge from r²SCAN to HSE06. The formation energies above include that change, which is 0.60 eV for the Ge vacancy (+, spin 1/2), 0.80 eV for the Si vacancy (+, spin 1/2), 0.80 eV for the Ge₃ vacancy (2+), 0.80 eV for the Ge₃ vacancy (+, spin 1/2), 0.13 eV for interstitial Ge (+, spin 1/2), 0.13 eV for interstitial Si (+, spin 1/2), 0.25 eV for the Ge vacancy (4−), 0.25 eV for the Si vacancy (4−), 0.20 eV for the Ge₂ vacancy (−, spin 1/2), 0.38 eV for the Ge₂ vacancy (5−, spin 1/2), 0.13 eV for the Ge₃ vacancy (5−, spin 1/2), 0.20 eV for the Si₂ vacancy (2−, spin 1), 0.51 eV for the Si₂ vacancy (6−), 0.25 eV for the Si₂ vacancy (5−, spin 1/2), 0.25 eV for interstitial Ge (2−) and 0.13 eV for interstitial Ge (−, spin 1/2). Far inside a band, a charge state that wasn't calculated can form first. So may one that the defect doesn't hold at the band's edge. Such a limit can therefore be too hopeful, by up to about 1 eV.", "The remaining notes are on the crystal's structure and ground state.", "At its size, the gap in r²SCAN is typically 20 to 40% too narrow, by our tests, and can be under half the real one."]}, "run_times": {"this_property": ["Our DFT code, r²SCAN single point (32 atoms, 12 k-points): 28 s on 4 vCPUs (Intel Xeon).", "Our DFT code, HSE06 single point with band energies (32 atoms, 18 k-points, bands at 5 k-points): 6.2 min on 32 vCPUs (Intel Xeon).", "Our DFT code, r²SCAN single point with band energies (32 atoms, 36 k-points, bands at 4 k-points): 14 s on 16 vCPUs (Intel Xeon).", "Our DFT code, r²SCAN DFPT Γ-point phonons, permittivity and Born charges with their ground state (32 atoms, 36 k-points, 144-point k-mesh for the field's response in a reduced basis): 2.4 h on 16 vCPUs (Intel Xeon).", "Our DFT code, r²SCAN DFPT permittivity and Born charges with their ground state (32 atoms, 162 k-points, 384-point k-mesh for the density and further k-points of its own for the field's response): 10 min on 32 vCPUs (Intel Xeon).", "pydefect, finite-size charge corrections, 226 runs: 2 to 4 s each on 4 vCPUs (AMD EPYC), summing to 7.8 min.", "Its runs, timed or not, include those on the perfect crystal, and any on an element, but not those behind its hull of competing phases."]}}